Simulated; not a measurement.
{"title": "Selective deposition: binding and first reactions of pyridine on bare cubic TaN(100), distorted", "notation": "A star marks what is bound to the surface. py is pyridine.", "series": [{"series": "Selective deposition: pyridine on each surface", "what_changes": "the surface"}, {"series": "Selective deposition: each inhibitor on bare cubic TaN(100), distorted", "what_changes": "the inhibitor"}], "method": {"slab": "The slab was cut from the bulk crystal, with 3 atomic layers. The lowest is held at the bulk's places. The best arrangements from annealing with the learned potential PET-MAD-S were at most 0.01 eV lower in DFT. For this record DFT relaxed all but the 32 held atoms of the slab's 96 (Ta₄₈N₄₈), in a periodic cell of 12.41 by 12.41 Å at 90° (1.54 nm²) that is 25 Å high.", "dft": "Plane-wave PAW DFT, with a cutoff of 510 eV (around which the plane waves fade out), a 3×3 mesh of k-points centred on Γ, Gaussian smearing of 0.2 eV and a dipole correction. Each gas is one molecule in a box, at the same cutoff. Structures were converged on r²SCAN+rVV10's own forces, to 0.03 eV/Å unless a doubt says otherwise, by our optimiser, in which a learned potential only chooses the next point. Each energy is then a single point with a search for lower electronic states, magnetic ones included. The values in optB88-vdW, rev-vdW-DF2 and RPBE are such single points on r²SCAN+rVV10's structures, and not those methods' own minima or saddles. RPBE has no dispersion term, so can put a state that dispersion binds, as it does a large adsorbed molecule, far too high.", "search_for_poses": "Poses of the whole molecule were proposed by the learned potential PET-MAD-S 1.6.0 and another learned potential, from 240 starts and by brief heating. DFT relaxed 6 of the lowest. The bound state is the lowest that stayed whole, of those and of the reactions' own starts, and a lower one may exist.", "search_for_reactions": "The sorts of reaction were chosen by rule, from the molecule's groups and the face's sites. Each was searched with the potential PET-MAD (PET-MAD-S 1.6, learned from r²SCAN without spin), with D3(BJ) added, from many docked starts at a few sites of each kind and from the lowest poses, by climbing from half-made bonds and by driving them. It would flatten this face, so its forces on the face's atoms were shifted to vanish at DFT's structure. DFT followed the likeliest paths of the likeliest sorts, going by their tops and by how firmly their products are held. A product is its own path's, and a lower one may lie at another site. A saddle has a negative curvature in DFT, and was followed down on both sides. No barrier was searched for between the gas, the bound state and a path's own start. A lower path, or another reaction altogether, may exist.", "warnings": "The optimiser's points go through the program's interface for dynamics, which can warn of a trajectory's energy whenever the search jumps to an unrelated structure. A real change of electronic state at a given structure shows against its single point, and is then listed as a doubt.", "states": "All of these are r²SCAN+rVV10's, unless a key names another method. An atom's number is its place in the cell, and a bonded neighbour is any atom within about 1.3 times the sum of the covalent radii, which at a saddle can be a mere contact. Energies count from the surface before the step, with any arriving gas far away. An imaginary wavenumber is from DFT's curvature along a direction that the optimiser's model gave, so its size is a lower limit. Atoms' moments are Hirshfeld's. Where a molecule has no bound empty level, its LUMO is a state of its box. A d band's centre is taken from 10 eV below the Fermi level to 5 eV above. The dipole is the whole cell's, and is positive where its positive end is on top. Lists of vibrations hold the other atoms still, and so can give a smaller imaginary one. Positions are those of the molecule and the atoms that hold it, with the vacuum along +z."}, "known_errors": ["This method's transition states missed our check against measurements: r²SCAN+rVV10 put 18 of 19, mostly of small molecules on silicon and metals, lower against the gas than experiments do, and was off by 0.38 eV on average (76% of their mean size, or 3.7 decades in a rate at 250 °C), and rev-vdW-DF2 by 0.30 eV (59%). A second check judged r²SCAN+rVV10's mean errors by pass marks that we fixed beforehand. Its measurements are mostly of small molecules, and its desorptions mostly of weakly bound ones, near 200 K. The 55 free-energy barriers to desorption from metals were 22% off, mostly too high, which passes, but is no better than guessing one value for all (rev-vdW-DF2 was 30% off, mostly too low, and misses). Without Au and Ag r²SCAN+rVV10's error is 32%, which would miss. The 31 on bare oxides and graphite were 18% off, which passes (rev-vdW-DF2 was 29% off, and misses). The 20 prefactors of desorption were 1.5 decades off, mostly too high, which only just passes, but is no better than guessing one value for all. The 16 free-energy barriers to a first reaction on metals were 26% off, mostly too low, which misses (rev-vdW-DF2 was 26% off, mostly too low, and misses). The 14 free-energy barriers to a layer's decomposition on metals were 51% off, mostly too high, which misses, and is no better than guessing one value for all (rev-vdW-DF2 was 50% off, and misses). The worst was four times too high, in a perfect layer that left its fragments no free site, and 3 more layers gave no value. The 10 chances that a precursor reacts at a collision were 4.2 decades off, too high in 8, which misses, and is no better than guessing one value for all (rev-vdW-DF2 was 4.0 decades off, too high in 8, and misses). About half of those references are our estimates from the dose that saturates a face, whereas the calculation is for its best site. The 12 chances that H₂ or CH₄ reacts at a collision with a metal were 1.6 decades off, too high in 12, which passes (rev-vdW-DF2 was 1.0 decades off, too high in 10, and passes). The 43 full layers' densities were 27% off, which misses. On metals the outcome was right for 42 of 43 molecules that react on heating, and 18 of 27 that leave whole, which misses. Another 5 of its slowest cases hadn't ended. No rate was checked for a precursor of Mo, Ru or Hf, on a native oxide, or for any precursor on a layer.", "In r²SCAN+rVV10, 39 bound states moved by 0.02 eV on average (1% of the binding), and by 0.2 eV at most. The tops of 34 fastest reactions moved by 0.11 eV (11% of the barrier): four were lower by 0.1 to 0.5 eV, and three were higher, the worst by 0.8 and 1.2 eV. Once a slower reaction's top fell by 0.5 eV, which made it the fastest. Both searches share their potentials and their rules for sites, so they can miss the same path.", "Outside the rates, energies are electronic ones, extrapolated to no smearing, with no zero-point, thermal or entropy terms and no spin–orbit coupling. They hold for this slab and coverage, and the slab's size wasn't varied for this case.", "The face is one ideal slab, without steps, defects or impurities other than any that its description names, and it carries one such molecule in each cell.", "These are calculated steps on ideal slabs, and no forecast of whether or where a film grows, even where the methods agree. A rule that we built on such steps called 22 of 50 published cases of selective deposition rightly (44%), where always saying “no selectivity” gets 25.", "The TaN(100) slab isn't in its lowest form. The values here count from the slab as it was prepared, unless they say otherwise. We didn't test whether a state has taken a lower form.", "Our TaN(100) has only three planes, which may be too few. "], "doubts": ["Real cubic TaN has vacancies. This perfect, thin slab distorts, which lifts one top N in four and lowers the energy by about 0.17 eV for each top Ta. That pattern is this cell's, not a measured one, and an adsorbate can change it.", "Some of these results are doubtful; see the notes after them."], "binding": {"value": {"quantity": "adsorption energy, which is negative where it binds. With its sign turned it's the barrier to desorption, if none lies in the way of adsorption", "eV": {"r²SCAN+rVV10": -2.55, "optB88-vdW": -2.27, "rev-vdW-DF2": -2.22, "RPBE": -0.58}, "agreement": "The slab's 3 methods with dispersion agree on the sign, and span 0.33 eV, or 13% of r²SCAN+rVV10's value. RPBE, without dispersion, has the same sign as r²SCAN+rVV10."}, "relaxed_poses_above_the_lowest_in_r²SCAN+rVV10_eV": "0.00, 0.01, 0.88, 0.88, 0.92, 1.39 (it reacted). These are the relaxations' own energies, before any search for a lower magnetic state.", "held_by": "1 bond between its N and the face's Ta and 4 bonds between its C and the face's Ta", "shortest_distances_Å": {"its N to the face's Ta": 2.18, "its C to the face's Ta": 2.28}, "its_most_stretched_bond": "C–C, by 8%", "states": {"the surface alone": {"bonded_neighbours_Å": {"Ta70": "N54 2.12, N81 2.15, N82 2.19, N85 2.20, N86 2.38", "Ta75": "N59 2.12, N90 2.15, N91 2.19, N86 2.20, N87 2.38"}, "bader_charges_e": {"Ta70": 1.83, "Ta75": 1.82}, "moments_muB": {"cell": 0.01, "Ta70": -0.02, "Ta75": 0.02}, "work_function_eV": 3.34, "d_band_centres_from_the_fermi_level_eV": {"Ta70": -0.02, "Ta75": -0.02}, "dipole_e_Å": 0.37}, "the free molecule": {"bonded_neighbours_Å": {"C97": "H103 1.08, C102 1.39, C98 1.39", "N100": "C99 1.33, C101 1.33"}, "bader_charges_e": {"C97": -0.01, "N100": -1.24}, "homo_lumo_gap_eV": {"r²SCAN+rVV10": 4.56}}, "the bound molecule": {"bonded_neighbours_Å": {"Ta70": "N100 2.18, N81 2.19, N82 2.22, N54 2.23, N85 2.24, N86 2.29", "Ta75": "N86 2.21, N91 2.21, N90 2.21, N59 2.29, N87 2.32, C97 2.28", "C97": "H103 1.09, C102 1.49, C98 1.50, Ta75 2.28", "N100": "C99 1.40, C101 1.41, Ta70 2.18"}, "bader_charges_e": {"Ta70": 2.08, "Ta75": 2.0, "C97": -0.28, "N100": -1.23, "sum over the atoms from the gas": -1.06}, "moments_muB": {"cell": 0.04, "Ta70": 0.0, "Ta75": 0.0, "C97": 0.0, "N100": 0.0}, "work_function_eV": 3.34, "dipole_e_Å": 0.34}}, "vibrations": {"method": "r²SCAN+rVV10, harmonic, with imaginary wavenumbers written as negative", "moving_atoms": "C5H5N", "zero_point_energy_less_the_reactants_eV": -0.02, "wavenumbers_per_cm": [3147, 3141, 3127, 3124, 3025, 1571, 1498, 1405, 1355, 1290, 1256, 1197, 1080, 1026, 979, 972, 935, 897, 868, 834, 799, 792, 639, 633, 571, 491, 479, 328, 289, 269, 156, 127, 119]}, "positions_Å": "N54 7.77 7.91 8.13; N59 10.87 11.02 8.11; Ta70 7.68 7.69 10.35; Ta71 7.70 10.95 10.29; Ta74 10.92 7.88 10.31; Ta75 10.93 10.77 10.38; N81 6.16 6.18 10.79; N82 6.18 9.32 10.48; N85 9.32 6.17 10.33; N86 9.26 9.33 10.16; N87 9.32 12.45 10.35; N90 12.57 9.31 10.63; N91 12.38 12.42 10.59; C97 10.34 10.32 12.54; C98 8.88 10.56 12.76; C99 7.97 9.55 12.70; N100 8.28 8.21 12.39; C101 9.63 7.92 12.62; C102 10.62 8.86 12.73; H103 10.95 10.94 13.21; H104 8.56 11.52 13.17; H105 6.93 9.73 12.95; H106 9.85 6.88 12.84; H107 11.59 8.55 13.11"}, "notes_on_the_binding": ["In optB88-vdW the atoms' moments differ much from r²SCAN+rVV10's in the surface alone and the bound molecule.", "In rev-vdW-DF2 the atoms' moments differ much from r²SCAN+rVV10's in the surface alone and the bound molecule.", "In RPBE the atoms' moments differ much from r²SCAN+rVV10's in the surface alone and the bound molecule."], "reactions": [{"sort": "scission of one of its C–H bonds on the face's metal atoms", "equation": "pyridine → C₅H₄N* + H*, by C–H scission, on the face's metal atoms", "reacting_bonds": {"where_the_path's_search_began": "at a C bonded to one C, one H and one N, over one Ta atom", "bonds_to_break": ["C99–H105"], "pairs_that_the_search_drew_together": ["H105–Ta74", "C99–Ta74"]}, "outcome": "One saddle was found on the path. The product has a lower form, which a learned potential found and DFT relaxed, and the way to it wasn't calculated. The reaction energy is that form's.", "doubts": ["Some of these results are doubtful; see the notes after them."], "values": [{"quantity": "barrier, from the bound molecule to the highest saddle", "eV": {"r²SCAN+rVV10": 1.36, "optB88-vdW": 1.22, "rev-vdW-DF2": 1.28, "RPBE": 0.73}, "agreement": "The slab's 3 methods with dispersion span 0.14 eV, or 10% of r²SCAN+rVV10's value."}, {"quantity": "energy of the highest saddle, from the reactants apart", "eV": {"r²SCAN+rVV10": -1.19, "optB88-vdW": -1.05, "rev-vdW-DF2": -0.95, "RPBE": 0.15}, "agreement": "The slab's 3 methods with dispersion agree on the sign, and span 0.24 eV, or 20% of r²SCAN+rVV10's value. RPBE, without dispersion, has the opposite sign to r²SCAN+rVV10."}, {"quantity": "reaction energy with all the products on the surface, from the reactants apart", "eV": {"r²SCAN+rVV10": -2.55, "optB88-vdW": -2.42, "rev-vdW-DF2": -2.33, "RPBE": -1.25}, "agreement": "The slab's 3 methods with dispersion agree on the sign, and span 0.22 eV, or 9% of r²SCAN+rVV10's value. RPBE, without dispersion, has the same sign as r²SCAN+rVV10."}], "notes": ["In optB88-vdW the atoms' moments differ much from r²SCAN+rVV10's in the surface before the step, the path's start, the saddle, the path's end and the settled product.", "In rev-vdW-DF2 the atoms' moments differ much from r²SCAN+rVV10's in the surface before the step, the path's start, the saddle, the path's end and the settled product.", "In RPBE the atoms' moments differ much from r²SCAN+rVV10's in the surface before the step, the path's start, the saddle, the path's end and the settled product."], "states": [{"state": "the path's start", "is": "a minimum", "energy_eV": -2.55, "lengths_Å": {"C99–H105": 1.09, "H105–Ta74": 2.93, "C99–Ta74": 2.64}, "bonded_neighbours_Å": {"Ta74": "N86 2.20, N90 2.21, N58 2.22, N89 2.23, N85 2.34, C98 2.63, C99 2.64", "C99": "H105 1.09, C98 1.37, N100 1.41, Ta74 2.64", "H105": "C99 1.09"}, "bader_charges_e": {"Ta74": 1.87, "C99": 0.27, "H105": 0.04, "sum over the atoms from the gas": -1.06}, "moments_muB": {"cell": 0.08, "Ta74": 0.0, "C99": 0.0, "H105": 0.0}, "work_function_eV": 3.33, "dipole_e_Å": 0.34, "other_bonds_since_the_reactants": "Ta70–N100, Ta71–C102, Ta74–C98 and Ta75–C97 formed"}, {"state": "the saddle", "is": "a saddle", "energy_eV": -1.19, "lengths_Å": {"C99–H105": 1.47, "H105–Ta74": 1.85, "C99–Ta74": 2.18}, "imaginary_wavenumber_per_cm": 591, "bonded_neighbours_Å": {"Ta74": "H105 1.85, C99 2.18, N90 2.19, N85 2.23, N86 2.28, N89 2.30, N58 2.41", "C99": "N100 1.40, C98 1.42, Ta74 2.18", "H105": "Ta74 1.85"}, "bader_charges_e": {"Ta74": 2.02, "C99": 0.17, "H105": -0.19, "sum over the atoms from the gas": -0.82}, "moments_muB": {"cell": -0.01, "Ta74": 0.01, "C99": 0.0, "H105": 0.0}, "work_function_eV": 3.2, "dipole_e_Å": 0.45, "other_bonds_since_the_reactants": "Ta70–N100 formed"}, {"state": "the path's end", "is": "a minimum", "energy_eV": -1.67, "lengths_Å": {"C99–H105": 2.37, "H105–Ta74": 1.77, "C99–Ta74": 2.21}, "bonded_neighbours_Å": {"Ta74": "H105 1.77, N89 2.19, N90 2.24, N86 2.27, N85 2.28, N58 2.66, C99 2.21", "C99": "N100 1.38, C98 1.40, Ta74 2.21", "H105": "Ta74 1.77"}, "bader_charges_e": {"Ta74": 2.19, "C99": 0.12, "H105": -0.43, "sum over the atoms from the gas": -1.07}, "moments_muB": {"cell": 0.61, "Ta74": 0.0, "C99": 0.0, "H105": 0.0}, "work_function_eV": 3.13, "dipole_e_Å": 0.54, "other_bonds_since_the_reactants": "Ta70–N100 formed, and N58–Ta74 parted"}, {"state": "the settled product", "bonded_neighbours_Å": {"Ta74": "C99 2.23, N85 2.23, N89 2.24, N86 2.25, N90 2.25, N58 2.31", "C99": "N100 1.38, C98 1.40, Ta74 2.23", "H105": "Ta78 1.79"}, "bader_charges_e": {"Ta74": 1.99, "C99": 0.13, "H105": -0.48}, "moments_muB": {"cell": 1.2, "Ta74": 0.01, "C99": 0.0, "H105": 0.0}, "work_function_eV": 3.17, "dipole_e_Å": 0.52}], "vibrations_at_its_top": {"method": "r²SCAN+rVV10, harmonic, with imaginary wavenumbers written as negative", "moving_atoms": "C5H5NTa", "zero_point_energy_less_the_reactants_eV": -0.14, "wavenumbers_per_cm": [3197, 3165, 3144, 3137, 1622, 1588, 1525, 1462, 1418, 1279, 1242, 1171, 1130, 1064, 1044, 988, 973, 948, 873, 835, 750, 742, 676, 649, 520, 404, 279, 266, 220, 157, 135, 122, 111, 86, 44, -587]}, "positions_Å": {"the saddle": "N58 10.97 7.63 8.17; Ta70 7.75 7.69 10.33; Ta74 10.83 7.79 10.57; N85 9.36 6.13 10.33; N86 9.24 9.39 10.23; N89 12.45 6.16 10.43; N90 12.42 9.27 10.83; C97 9.47 8.93 14.74; C98 10.31 8.69 13.68; C99 9.83 8.12 12.48; N100 8.46 7.86 12.40; C101 7.67 8.00 13.49; C102 8.12 8.54 14.67; H103 9.86 9.40 15.64; H104 11.37 8.92 13.74; H105 10.74 7.00 12.23; H106 6.63 7.70 13.36; H107 7.45 8.66 15.50", "the settled product": "N58 10.95 7.57 8.06; Ta70 7.77 7.72 10.32; Ta74 10.80 7.78 10.36; Ta78 13.88 7.70 10.39; N85 9.33 6.09 10.31; N86 9.25 9.41 10.30; N89 12.34 6.16 10.55; N90 12.44 9.30 10.60; C97 9.85 7.81 14.84; C98 10.58 7.83 13.66; C99 9.95 7.79 12.41; N100 8.57 7.73 12.40; C101 7.86 7.71 13.54; C102 8.46 7.75 14.78; H103 10.36 7.84 15.80; H104 11.67 7.87 13.68; H105 13.95 7.58 12.17; H106 6.78 7.66 13.43; H107 7.85 7.73 15.67"}, "notes_on_the_results": {"doubts": ["The single point of the surface before the step has a force of 0.10 eV/Å, where the run that made its structure had 0.03. That run had no spin, and the single point has moments.", "The single point of the path's start has a force of 0.19 eV/Å, where the run that made its structure had 0.02. That run had no spin, and the single point has moments.", "The single point of the saddle has a force of 0.10 eV/Å, where the run that made its structure had 0.02. That run had no spin, and the single point has moments.", "The single point of the path's end has a force of 0.15 eV/Å, where the run that made its structure had 0.03. That run had no spin, and the single point has moments.", "The single point of the settled product, whose energy is the one used, lies 0.06 eV below the run that made its structure, so the two are probably in different electronic states."]}}, {"sort": "scission of one of its C–H bonds at the face's N", "equation": "pyridine → C₅H₄N* + H*, by C–H scission, with the H going to the face's N", "reacting_bonds": {"where_the_path's_search_began": "at a C bonded to one C, one H and one N, with the molecule's H brought to an N atom bonded to five Ta, and its C to a Ta atom bonded to five N", "bonds_to_form": ["H106–N81"], "bonds_to_break": ["C101–H106"], "pairs_that_the_search_drew_together": ["C101–Ta65"]}, "outcome": "One saddle was found on the path. The product has a lower form, which a learned potential found and DFT relaxed, and the way to it wasn't calculated. The reaction energy is that form's.", "doubts": ["Some of these results are doubtful; see the notes after them."], "values": [{"quantity": "barrier, from the bound molecule to the highest saddle", "eV": {"r²SCAN+rVV10": 1.75, "optB88-vdW": 1.77, "rev-vdW-DF2": 1.76, "RPBE": 1.74}, "agreement": "The slab's 3 methods with dispersion span 0.02 eV, or 1% of r²SCAN+rVV10's value."}, {"quantity": "energy of the highest saddle, from the reactants apart", "eV": {"r²SCAN+rVV10": -0.8, "optB88-vdW": -0.49, "rev-vdW-DF2": -0.46, "RPBE": 1.16}, "agreement": "The slab's 3 methods with dispersion agree on the sign, and span 0.34 eV, or 42% of r²SCAN+rVV10's value. RPBE, without dispersion, has the opposite sign to r²SCAN+rVV10."}, {"quantity": "reaction energy with all the products on the surface, from the reactants apart", "eV": {"r²SCAN+rVV10": -1.43, "optB88-vdW": -1.31, "rev-vdW-DF2": -1.19, "RPBE": -0.21}, "agreement": "The slab's 3 methods with dispersion agree on the sign, and span 0.24 eV, or 17% of r²SCAN+rVV10's value. RPBE, without dispersion, has the same sign as r²SCAN+rVV10."}], "notes": ["In optB88-vdW the atoms' moments differ much from r²SCAN+rVV10's in the surface before the step, the path's start, the saddle, the path's end and the settled product.", "In rev-vdW-DF2 the atoms' moments differ much from r²SCAN+rVV10's in the surface before the step, the path's start, the saddle, the path's end and the settled product.", "In RPBE the atoms' moments differ much from r²SCAN+rVV10's in the surface before the step, the path's start, the saddle, the path's end and the settled product."], "states": [{"state": "the saddle", "is": "a saddle", "energy_eV": -0.8, "lengths_Å": {"H106–N81": 1.17, "C101–H106": 1.57, "C101–Ta65": 2.88}, "angles_deg": {"C101–H106–N81": 132}, "imaginary_wavenumber_per_cm": 1053, "bonded_neighbours_Å": {"Ta65": "N100 2.09, N84 2.24, N93 2.25, N49 2.30, N81 2.30, N96 2.35", "N81": "H106 1.17, Ta70 2.12, Ta69 2.12, Ta65 2.30, Ta66 2.37", "C101": "C102 1.37, N100 1.44, Ta66 2.39", "H106": "N81 1.17"}, "bader_charges_e": {"Ta65": 1.95, "N81": -1.57, "C101": -0.04, "H106": 0.42, "sum over the atoms from the gas": -1.03}, "moments_muB": {"cell": 0.3, "Ta65": 0.01, "N81": 0.0, "C101": 0.0, "H106": 0.0}, "work_function_eV": 3.53, "dipole_e_Å": 0.17, "other_bonds_since_the_reactants": "Ta65–N100, Ta66–C101, Ta66–C102, Ta77–C98, Ta77–C99 and Ta78–C97 formed"}, {"state": "the settled product", "bonded_neighbours_Å": {"Ta65": "N100 2.24, N84 2.24, N93 2.27, N49 2.27, N81 2.29, N96 2.36", "N81": "H106 1.03, Ta69 2.17, Ta70 2.17, Ta65 2.29, Ta66 2.29", "C101": "N100 1.39, C102 1.40, Ta66 2.25", "H106": "N81 1.03"}, "bader_charges_e": {"Ta65": 1.82, "N81": -1.5, "C101": 0.11, "H106": 0.34}, "moments_muB": {"cell": 0.55, "Ta65": 0.01, "N81": 0.0, "C101": 0.0, "H106": 0.0}, "work_function_eV": 2.94, "dipole_e_Å": 0.68}], "notes_on_the_results": {"doubts": ["The single point of the surface before the step has a force of 0.10 eV/Å, where the run that made its structure had 0.03. That run had no spin, and the single point has moments.", "The single point of the path's start has a force of 0.14 eV/Å, where the run that made its structure had 0.03. That run had no spin, and the single point has moments.", "The single point of the saddle has a force of 0.21 eV/Å, where the run that made its structure had 0.02. That run had no spin, and the single point has moments.", "The single point of the path's end has a force of 0.15 eV/Å, where the run that made its structure had 0.02. That run had no spin, and the single point has moments.", "The single point of the settled product has a force of 0.12 eV/Å, where the run that made its structure had 0.03. That run had no spin, and the single point has moments."]}}], "rates": {"about": "Rates are by transition-state theory, from each named method's energies on r²SCAN+rVV10's structures, with a value for each temperature. The spread is the range of the methods' logarithms. rev-vdW-DF2 and optB88-vdW are close kin, so their agreement shows little. Gases are ideal, with their translation, rigid rotation, symmetry number and spin. Calculated vibrations are r²SCAN+rVV10's harmonic ones, of the whole molecule and of the surface's light atoms that it engages. A small imaginary one counts as real, and any under 50 cm⁻¹ is raised to that. Estimated vibrations come from a rule of ours, which turns a gas's rigid motions into soft vibrations and is fitted to calculated ones, so their prefactors are only typical ones. On 919 calculated states, most of them outside that fit, it misses the free energy's thermal part by 12% on average (about 13-fold in a rate at 280 °C), and by far more with bulky ligands, so it's shifted to match a like calculated state where there is one. Every site is taken to cover 0.2 nm², to match the calculated one, to ignore its neighbours and to trap each molecule that strikes it while it's empty. Desorption follows from that by detailed balance. “At once” marks a constant over kT/h, about 10¹³ s⁻¹, where this theory fails and no spread is given. A reaction's rate is how fast an unreacted site is converted for good, if that were its only reaction. A product can fall back until its by-product leaves, or until a further step uses it up, which is assumed to take a second. Only the time that a site spends unreacted is counted, so a rate can exceed that step's. An H atom that splits off an arriving molecule on a metal is assumed not to return. The rate includes the wait for a molecule, so it can't exceed the collisions, and methods that all reach that limit may still differ on the barrier. Tunnelling, other conformers and a weakly bound molecule's free gliding are left out, so the spread isn't the whole error. These are single steps on an ideal face, and not rates of growth.", "celsius": [150, 250, 350, 450], "gas_pressure_Pa": 10, "log10_collisions_with_a_site_per_second": [4.5, 4.4, 4.4, 4.3], "the_whole_molecule": {"vibrations": "calculated", "entropy_of_adsorption_J_per_mol_K_at_250_C_and_1_bar": -198, "desorption": {"log10_prefactor_per_second_at_250_C": 18.5, "arrhenius_activation_energy_eV_at_250_C": {"r²SCAN+rVV10": 2.51, "rev-vdW-DF2": 2.19, "optB88-vdW": 2.23}, "log10_rate_constant_per_second": {"r²SCAN+rVV10": [-11.4, -5.7, -1.8, 1.0], "rev-vdW-DF2": [-7.5, -2.5, 0.8, 3.2], "optB88-vdW": [-8.0, -2.9, 0.5, 3.0], "spread": [3.9, 3.2, 2.6, 2.2]}}, "log10_share_of_sites_taken_if_it_did_not_react": {"r²SCAN+rVV10": [0.0, 0.0, 0.0, 0.0], "rev-vdW-DF2": [0.0, 0.0, 0.0, 0.0], "optB88-vdW": [0.0, 0.0, 0.0, 0.0], "spread": [0.0, 0.0, 0.0, 0.0]}}, "reactions": [{"equation": "pyridine → C₅H₄N* + H*, by C–H scission, on the face's metal atoms", "note": "By r²SCAN+rVV10 at 250 °C its H could return within a second, so its rate holds only if that H is carried off.", "vibrations": "calculated", "over_its_transition_state_from_the_bound_molecule": {"log10_prefactor_per_second_at_250_C": 14.2, "arrhenius_activation_energy_eV_at_250_C": {"r²SCAN+rVV10": 1.28, "rev-vdW-DF2": 1.2, "optB88-vdW": 1.14}, "log10_rate_constant_per_second": {"r²SCAN+rVV10": [-1.1, 1.8, 3.8, 5.3], "rev-vdW-DF2": [-0.1, 2.6, 4.5, 5.8], "optB88-vdW": [0.6, 3.2, 5.0, 6.3], "spread": [1.7, 1.4, 1.2, 1.0]}}, "log10_reverse_rate_constant_per_second": {"r²SCAN+rVV10": [-2.7, 0.4, 2.4, 3.9], "rev-vdW-DF2": [-2.9, 0.2, 2.3, 3.8], "optB88-vdW": [-2.8, 0.2, 2.3, 3.8], "spread": [0.2, 0.2, 0.1, 0.1]}, "log10_chance_that_a_colliding_molecule_reacts_before_it_leaves": {"r²SCAN+rVV10": [0.0, 0.0, 0.0, 0.0], "rev-vdW-DF2": [0.0, 0.0, 0.0, 0.0], "optB88-vdW": [0.0, 0.0, 0.0, 0.0], "spread": [0.0, 0.0, 0.0, 0.0]}, "log10_rate_per_site_per_second_if_it_were_the_only_reaction": {"r²SCAN+rVV10": [-1.1, 1.8, 3.7, 4.3], "rev-vdW-DF2": [-0.1, 2.6, 4.1, 4.3], "optB88-vdW": [0.6, 3.2, 4.3, 4.3], "spread": [1.7, 1.4, 0.6, 0.0]}}, {"equation": "pyridine → C₅H₄N* + H*, by C–H scission, with the H going to the face's N", "note": "By r²SCAN+rVV10 at 150 °C its product mostly falls back, so its rate rests on the assumed further step, and would be higher if that is quicker.", "vibrations": "calculated and estimated", "over_its_transition_state_from_the_bound_molecule": {"log10_prefactor_per_second_at_250_C": 14.2, "log10_rate_constant_per_second": {"r²SCAN+rVV10": [-5.7, -1.9, 0.7, 2.6], "rev-vdW-DF2": [-5.9, -2.0, 0.6, 2.5], "optB88-vdW": [-6.0, -2.2, 0.5, 2.4], "spread": [0.3, 0.3, 0.2, 0.2]}}, "log10_rate_per_site_per_second_if_it_were_the_only_reaction": {"r²SCAN+rVV10": [-12.3, -9.8, -8.0, -6.8], "rev-vdW-DF2": [-11.3, -8.9, -7.3, -6.2], "optB88-vdW": [-10.3, -8.2, -6.7, -5.7], "spread": [2.0, 1.6, 1.3, 1.1]}}]}, "notes_on_the_results": {"doubts": ["The single point of the surface alone has a force of 0.10 eV/Å, where the run that made its structure had 0.03. That run had no spin, and the single point has moments.", "The single point of the bound molecule has a force of 0.19 eV/Å, where the run that made its structure had 0.02. That run had no spin, and the single point has moments."]}, "run_times": ["placing of the adsorbate's starts, by geometry alone: 7 s on 4 vCPUs (Intel Xeon).", "relaxations with a learned potential, and not DFT, 2 runs (107 atoms): 2 to 31 s each on one shared H100.", "anneals by molecular dynamics, and relaxations with a learned potential, and not DFT, 3 runs (107 atoms): 30 to 68 s each on one shared H100.", "search for poses with the learned potential PET-MAD-S 1.6.0 and D3 (107 atoms): 1,296 s on 16 vCPUs (AMD EPYC).", "r²SCAN+rVV10 relaxation, with the learned potential PET-MAD choosing the steps, 9 runs (96 to 107 atoms): 373 to 2,679 s each on 16 vCPUs (AMD EPYC, Intel Xeon).", "r²SCAN+rVV10 single point, with a search for lower electronic states, 10 runs (96 to 107 atoms): 4,178 to 16,423 s each on 32 vCPUs (AMD EPYC, Intel Xeon).", "r²SCAN+rVV10 relaxation of a molecule in the DFT code, with the learned potential PET-MAD choosing the steps (11 atoms): 20 s on 8 vCPUs (AMD EPYC).", "r²SCAN+rVV10 single point of a molecule in the DFT code, with a search for lower electronic states (11 atoms): 25 s on 8 vCPUs (AMD EPYC).", "search for the step's paths with the learned potential PET-MAD and D3(BJ), 2 runs (107 atoms): 2,099 to 2,824 s each on 32 vCPUs (AMD EPYC).", "r²SCAN+rVV10 search for saddles and their ends in the DFT code, with the learned potential PET-MAD choosing the steps, 2 runs (107 atoms): 6,148 to 7,589 s each on 32 vCPUs (AMD EPYC, Intel Xeon).", "rev-vdW-DF2 single point, with a search for lower electronic states, 7 runs (96 to 107 atoms): 412 to 1,186 s each on 32 vCPUs (AMD EPYC, Intel Xeon).", "optB88-vdW single point, with a search for lower electronic states, 7 runs (96 to 107 atoms): 409 to 1,546 s each on 32 vCPUs (AMD EPYC, Intel Xeon).", "RPBE single point, with a search for lower electronic states, 7 runs (96 to 107 atoms): 364 to 3,915 s each on 32 vCPUs (AMD EPYC, Intel Xeon).", "rev-vdW-DF2 single point of a molecule in the DFT code, with a search for lower electronic states (11 atoms): 17 s on 8 vCPUs (AMD EPYC).", "optB88-vdW single point of a molecule in the DFT code, with a search for lower electronic states (11 atoms): 18 s on 8 vCPUs (AMD EPYC).", "RPBE single point of a molecule in the DFT code, with a search for lower electronic states (11 atoms): 9 s on 8 vCPUs (AMD EPYC).", "rev-vdW-DF2 single points on 3 structures in the DFT code, with a search for lower electronic states (107 atoms): 1,251 s on 32 vCPUs (AMD EPYC).", "optB88-vdW single points on 3 structures in the DFT code, with a search for lower electronic states (107 atoms): 1,197 s on 32 vCPUs (AMD EPYC).", "RPBE single points on 3 structures in the DFT code, with a search for lower electronic states (107 atoms): 5,188 s on 32 vCPUs (Intel Xeon).", "r²SCAN+rVV10 force constants by finite differences in the DFT code, 13 runs (96 to 107 atoms): 1,281 to 5,999 s each on 16 vCPUs (AMD EPYC, Intel Xeon).", "r²SCAN+rVV10 force constants by finite differences in the DFT code (11 atoms): 216 s on 8 vCPUs (AMD EPYC)."]}